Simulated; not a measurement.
{"material": "amorphous Al₇₃Si₁₆Zr₁₁ oxide", "nominal_atomic_percent": {"Al": 27.7, "O": 62.05, "Si": 6.07, "Zr": 4.17}, "how_its_cells_were_made": "The learned potential PET-MAD-S 1.6 cooled 6 melts of about 101 atoms (starting temperature 3200 to 3500 K) at 70 to 76 K/ps, with its pressure corrected to DFT's, to 45% of their starting temperature, and then to 300 K in a few ps. VASP, in r²SCAN+rVV10 without spin, then relaxed each glass's atoms and volume at 0 K. Springs kept the hot anions from pairing. So fast a quench leaves more disorder than a real glass has, and the composition may really crystallise or unmix.", "cell": "Number 1 of 6. One cell's values scatter about the glass's.", "atoms_in_the_cell": {"Al": 28, "O": 62, "Si": 6, "Zr": 4}, "structure": {"method": "A learned potential's quench, last relaxed in r²SCAN+rVV10 by our DFT code.", "cubic_cell_side_angstrom": 10.327, "positions_angstrom": {"Al": [[3.68, 1.63, 10.08], [8.11, 5.34, 8.4], [5.65, 2.04, 7.16], [6.75, 4.96, 2.71], [8.82, 8.61, 5.06], [8.85, 8.16, 10.04], [3.47, 6.39, 9.78], [2.61, 1.01, 2.64], [5.22, 7.28, 3.95], [5.63, 2.24, 2.54], [3.72, 10.11, 8.03], [7.58, 1.35, 5.45], [3.04, 2.01, 5.62], [8.5, 2.44, 3.17], [9.0, 7.33, 2.61], [1.05, 3.42, 3.75], [1.38, 7.67, 4.14], [2.29, 3.8, 0.79], [9.26, 3.69, 6.22], [6.55, 9.13, 6.99], [7.02, 6.17, 5.9], [4.64, 9.87, 1.95], [7.59, 10.21, 3.07], [2.92, 5.81, 2.47], [8.57, 2.07, 8.47], [6.3, 3.13, 9.88], [4.52, 4.36, 4.84], [0.69, 5.92, 9.08]], "O": [[5.17, 2.61, 0.75], [8.53, 5.68, 2.21], [9.26, 6.34, 9.27], [4.62, 1.37, 8.44], [4.51, 0.04, 0.23], [4.53, 7.6, 0.03], [2.0, 1.92, 4.06], [7.12, 1.62, 9.4], [6.9, 1.55, 3.71], [2.0, 4.34, 2.62], [8.9, 0.93, 2.32], [8.8, 2.64, 4.88], [4.73, 2.71, 5.77], [7.08, 7.97, 0.26], [2.18, 9.11, 4.61], [1.85, 7.06, 9.77], [2.69, 3.13, 9.46], [2.81, 9.66, 2.0], [7.83, 8.47, 3.21], [5.62, 3.7, 8.31], [6.69, 6.14, 4.12], [7.35, 7.9, 5.95], [10.32, 8.75, 9.13], [4.08, 5.94, 3.77], [8.35, 5.19, 6.58], [5.43, 5.28, 6.13], [2.83, 4.15, 5.44], [1.87, 7.24, 2.45], [5.38, 9.23, 8.28], [8.52, 9.97, 0.18], [6.4, 0.01, 1.73], [0.38, 4.27, 5.25], [9.72, 3.33, 7.91], [6.36, 0.45, 6.38], [5.22, 8.11, 2.36], [6.57, 6.16, 8.09], [2.37, 0.48, 9.1], [7.49, 3.39, 2.02], [9.87, 7.85, 1.18], [9.71, 0.76, 7.98], [7.78, 4.16, 9.72], [3.6, 0.37, 6.13], [1.84, 6.5, 5.29], [3.89, 5.71, 8.28], [9.89, 8.81, 6.46], [9.58, 2.13, 10.29], [4.37, 1.02, 2.98], [4.72, 8.41, 5.18], [1.2, 5.27, 7.56], [8.42, 10.28, 4.76], [3.34, 5.28, 0.81], [6.02, 5.77, 1.35], [5.45, 3.82, 3.4], [10.01, 3.25, 2.6], [7.52, 2.46, 6.96], [0.63, 0.11, 1.07], [1.75, 2.19, 6.78], [0.71, 4.62, 0.09], [2.55, 2.08, 1.26], [9.95, 7.59, 4.07], [3.01, 8.65, 7.26], [7.95, 9.14, 8.23]], "Si": [[5.78, 7.29, 0.98], [9.58, 9.45, 7.86], [9.51, 0.72, 0.83], [3.32, 9.1, 5.75], [1.62, 5.12, 6.01], [5.28, 5.2, 7.77]], "Zr": [[1.46, 8.64, 0.79], [9.24, 4.25, 0.94], [1.2, 2.1, 8.54], [6.43, 10.06, 9.9]]}}, "density": {"method": "The volume that VASP's r²SCAN+rVV10 gave after the learned potential's quench.", "known_error": "It was 4% from the measured density (root mean square) in 45 oxide glasses and dense films.", "g_per_cm3": 3.44}, "thermal_conductivity": {"method": "Calculated by the harmonic theory of Allen and Feldman, in r²SCAN+rVV10 without spin, by our plane-wave PAW DFT code. That relaxed the cell's atoms again at its volume, to 0.003 eV/Å, and found its force constants by perturbation theory, at 500 eV and Γ. They were interpolated to 4×4×4 wavevectors, with the long-ranged forces of the Born charges. A mode's diffusivity sums its couplings to the others by the heat flux, and we gave that sum's delta function a Gaussian's standard deviation of 1.5 meV, which is four spacings of the lower half of the modes. The modes have Bose–Einstein statistics, and the structure is frozen at every temperature. Anharmonicity, the long free paths of sound waves, any electrons' heat and a film's interfaces are left out.", "known_error": "It usually reads low, and it failed its check on films. For about 55 bulk oxide glasses at room temperature, it gave a median 0.8 of the measured value, and 0.65 to 1.1 for eight in ten. About a quarter of those were measured as diffusivities, which we multiplied by our own heat capacities. For 19 oxide and nitride films the median was 0.8 too, but that range was 0.5 to 1.6, and it predicted the changes between one laboratory's films no better than assuming none. In–Zn and In–Ga–Zn oxides read 0.45 to 0.75, and no oxide of Hf or Zr could be checked. Other temperatures are nearly unchecked, and the cold values can be much lower still, as Si₃N₄'s was at 100 K.", "at_300_k_w_per_m_k": 1.22, "along_x_y_and_z_at_300_k_w_per_m_k": [1.1, 1.21, 1.34], "by_temperature_w_per_m_k": {"100 K": 0.479, "150 K": 0.746, "200 K": 0.952, "250 K": 1.11, "300 K": 1.22, "400 K": 1.37, "500 K": 1.45, "600 K": 1.5}}, "dielectric_response": {"method": "Perturbation theory in r²SCAN+rVV10 by our DFT code, on a shifted 2×2×2 mesh, with the ions' part from the harmonic modes at Γ. One soft mode can dominate that part in a cell.", "known_error": "These weren't themselves checked against measurements. In 356 oxide cells both constants were a median 2% above those of a method in VASP, whose static constant erred by about 25% against measured oxides. That one was 1.6 to 1.8 times too high for five of nine films with much La or Zr, and only 0.4 to 0.6 of the four highest measured constants, those of Nb₂O₅, SrTa₂O₆, LaLuO₃ and a bismuth borate.", "electronic_dielectric_constant": 2.99, "static_dielectric_constant": 9.62, "mean_born_charges_e": {"Al": 2.85, "O": -1.89, "Si": 3.2, "Zr": 4.58}}, "run_times": ["r²SCAN+rVV10 relaxation, perturbation theory with a field and Allen–Feldman sums in our DFT code (100 atoms): 367 s on 16 vCPUs (AMD EPYC)."]}